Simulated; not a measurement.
{"formula": "Mg2MnTaO6", "space_group": "P2_1/m", "property": "Bader charges", "method": {"name": "r²SCAN+U (U = 1.7 eV on Mn), with Bader's analysis of the density", "program": "our DFT code", "known_error": "In our tests on over 100 crystals, our DFT code's and VASP's mean charges of an element differed by 0.01 e in the median, and by about 0.3 e at most, in perchlorates, where our DFT code's match a calculation with all the electrons."}, "notes": ["Sites are numbered by element in the order of the structure's list, and are given only where an element's atoms differ by 0.05 e or more.", "A Bader charge is not an oxidation state: in a salt it's usually smaller, and in an alloy it also counts how the atoms share the space.", "Our own script averages the atoms' charges, and gives any maximum of the density on a bond between two like atoms of a non-metal or metalloid to those atoms.", "The values leave out spin–orbit coupling.", "The remaining notes are on the crystal's structure and ground state.", "In our tests on oxides, the gap in r²SCAN with a U missed measured ones by 0.5 eV on average, and was about as often too wide as too narrow.", "r²SCAN+U can choose the wrong magnetic order, or give one to a crystal that really has none."], "structure": {"cell": {"a": 5.17, "b": 7.435, "c": 5.439, "beta": 94.69}, "sites": [["Mg", "2e", 0.0004, 0.25, 0.5641], ["Mg", "2e", 0.5192, 0.25, 0.0519], ["Mn", "2a", 0, 0, 0], ["Ta", "2d", 0.5, 0, 0.5], ["O", "2e", 0.1286, 0.25, 0.9337], ["O", "2e", 0.362, 0.25, 0.4446], ["O", "4f", 0.1967, 0.5707, 0.666], ["O", "4f", 0.3229, 0.564, 0.176]], "relaxed_in": "r²SCAN+U (U = 1.7 eV on Mn)", "starting_structure": "a calculated one from the Alexandria database"}, "values": {"mean_charges_e": {"Mg": 1.77, "Mn": 1.85, "Ta": 3.0, "O": -1.4}, "charges_of_unlike_sites_e": {"O1": -1.39, "O2": -1.42, "O3": -1.42, "O4": -1.37}, "mean_basin_volumes_Å3": {"Mg": 5.0, "Mn": 8.0, "Ta": 8.7, "O": 12.9}}, "ground_state": {"method": "r²SCAN+U", "program": "our DFT code", "energy_above_hull_meV_per_atom": 103, "magnetic_order": "antiferromagnetic"}, "run_times": {"this_property": ["Our DFT code, r²SCAN+U single point with Bader charges (40 atoms, 96 k-points, spin-polarised): 83 s on 16 vCPUs (Intel Xeon)."]}}